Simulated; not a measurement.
{"formula": "Cs3CoBr5", "space_group": "I4/mcm", "property": "Bader charges", "method": {"name": "r²SCAN+U+rVV10 (U = 2.3 eV on Co), with Bader's analysis of the density", "program": "our DFT code", "known_error": "In our tests on over 100 crystals, our DFT code's and VASP's mean charges of an element differed by 0.01 e in the median, and by about 0.3 e at most, in perchlorates, where our DFT code's match a calculation with all the electrons."}, "notes": ["Sites are numbered by element in the order of the structure's list, and are given only where an element's atoms differ by 0.05 e or more.", "A Bader charge is not an oxidation state: in a salt it's usually smaller, and in an alloy it also counts how the atoms share the space.", "Our own script averages the atoms' charges, and gives any maximum of the density on a bond between two like atoms of a non-metal or metalloid to those atoms.", "The remaining notes are on the crystal's structure and ground state.", "In our tests on five chlorides and bromides, the gap in r²SCAN with a U was up to 1.5 eV too narrow.", "r²SCAN+U+rVV10 can choose the wrong magnetic order, or give one to a crystal that really has none."], "caution": "The crystal's structure or ground state is in some doubt; see the notes after the results.", "structure": {"cell": {"a": 9.471, "c": 15.133}, "sites": [["Cs", "4a", 0, 0, 0.25], ["Cs", "8h", 0.1577, 0.6577, 0], ["Co", "4b", 0, 0.5, 0.25], ["Br", "4c", 0, 0, 0], ["Br", "16l", 0.1453, 0.6453, 0.3437]], "relaxed_in": "r²SCAN+U+rVV10 (U = 2.3 eV on Co)", "starting_structure": "a measured one from the Crystallography Open Database"}, "values": {"mean_charges_e": {"Cs": 0.84, "Co": 1.07, "Br": -0.72}, "charges_of_unlike_sites_e": {"Br1": -0.83, "Br2": -0.69}, "mean_basin_volumes_Å3": {"Cs": 38.6, "Co": 13.8, "Br": 42.0}}, "ground_state": {"method": "r²SCAN+U+rVV10", "program": "our DFT code", "energy_above_hull_meV_per_atom": 0, "magnetic_order": "ferromagnetic", "kind_of_order_is_decided_in_this_method": false}, "notes_on_the_results": {"notes": ["The remaining notes are on the crystal's structure and ground state.", "The magnetic order is undecided, since the lowest states are too close to rank with confidence.", "The gap depends on the order: in r²SCAN+U+rVV10 and on the same k-points, another state, with opposed spins and no net moment, has a gap that is 0.08 eV wider."]}, "run_times": {"this_property": ["Our DFT code, r²SCAN+U+rVV10 single point with Bader charges (18 atoms, 75 k-points, spin-polarised): 45 s on 16 vCPUs (AMD EPYC)."]}}